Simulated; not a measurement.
{"formula": "Bi2ZnF8", "space_group": "C2/m", "property": "Seebeck coefficient against doping and temperature", "of": {"carriers": "holes"}, "method": {"name": "Boltzmann equation at a constant relaxation time, on HSE06's bands with spin–orbit coupling", "program": "The DFT code and BoltzTraP2 26.3.1", "known_error": "In our only tests with gaps over 1 eV in r²SCAN, on three oxides and TiCoSb, whose gaps reach 2.2 eV, it fell short of all 14 measured coefficients, typically by a third. Our tests had bands that were fitted to HSE06's levels at fewer k-points."}, "notes": ["Each mass is that of one parabolic band with as many holes and the same conductivity or Seebeck coefficient.", "The values without an axis are for grains of all orientations side by side. In so low a symmetry the axes are the conductivity's principal ones, which are found anew at each doping and temperature.", "While one sign of carrier conducts, the coefficient depends on how the relaxation time changes with energy, and not on its length. The second set of values has scattering in proportion to the density of states, which in doped crystals missed measurements by more, nearly always falling short, and sometimes had the wrong sign.", "The highest power factor is sought among the dopings of 10¹⁷ to 10²¹ per cm³ that give the coefficient the carriers' own sign, and leave the Fermi level within 0.5 eV of the gap.", "Doping only moves the Fermi level in the static crystal's bands, which is crude at 10²¹ per cm³. Phonon drag and polarons are left out, and whether the crystal can be so doped or so heated isn't calculated.", "The remaining notes are on the crystal's structure and ground state.", "Without spin–orbit coupling, the gap in r²SCAN of a compound of Pb, Bi or Po can be far wider than the real one, as it is in PbTe and Bi₂Te₃.", "With spin–orbit coupling a gap in r²SCAN is usually too narrow, so it needn't be nearer the real one than the gap without."], "values": {"net_doping_per_cm3": [1e+18, 1e+19, 1e+20, 1e+21], "seebeck_coefficient_microvolt_per_K": {"300 K": [653, 454, 259, 86], "600 K": [726, 527, 330, 139], "900 K": [767, 569, 371, 177]}, "seebeck_coefficient_with_scattering_by_density_of_states_microvolt_per_K": {"300 K": [612, 414, 221, 68], "600 K": [693, 495, 298, 114], "900 K": [736, 538, 340, 148]}, "seebeck_coefficient_by_axis_microvolt_per_K": {"best conducting": {"300 K": [658, 460, 265, 91], "600 K": [729, 530, 333, 139], "900 K": [766, 567, 369, 173]}, "second": {"300 K": [646, 448, 252, 75], "600 K": [716, 518, 320, 130], "900 K": [758, 560, 362, 170]}, "third": {"300 K": [649, 451, 256, 90], "600 K": [733, 535, 338, 154], "900 K": [783, 585, 388, 198]}}, "conductivity_over_relaxation_time_1e18_per_ohm_m_s": {"300 K": [0.017, 0.17, 1.6, 14], "600 K": [0.014, 0.14, 1.4, 12], "900 K": [0.012, 0.12, 1.2, 11]}, "conductivity_over_relaxation_time_by_axis_1e18_per_ohm_m_s": {"best conducting": {"300 K": [0.024, 0.24, 2.4, 22], "600 K": [0.021, 0.21, 2.1, 19], "900 K": [0.018, 0.18, 1.8, 16]}, "second": {"300 K": [0.016, 0.16, 1.6, 13], "600 K": [0.013, 0.13, 1.2, 11], "900 K": [0.01, 0.1, 1.0, 8.9]}, "third": {"300 K": [0.0095, 0.095, 0.93, 7.6], "600 K": [0.008, 0.08, 0.79, 7.1], "900 K": [0.0071, 0.071, 0.71, 6.7]}}, "fermi_level_below_the_valence_band_top_eV": {"300 K": [-0.14, -0.08, -0.01, 0.09], "600 K": [-0.33, -0.21, -0.08, 0.06], "900 K": [-0.54, -0.36, -0.18, 0.03]}, "conductivity_mass_in_electron_masses": {"300 K": [1.7, 1.7, 1.7, 2.0], "600 K": [2.0, 2.0, 2.1, 2.3], "900 K": [2.4, 2.4, 2.4, 2.7]}, "seebeck_mass_in_electron_masses": {"300 K": [3.4, 3.4, 3.4, 3.0], "600 K": [3.0, 3.0, 3.0, 2.8], "900 K": [2.8, 2.8, 2.8, 2.6]}, "highest_power_factor_over_relaxation_time_1e10_W_per_m_K2_s": {"300 K": 14, "600 K": 25, "900 K": 33}, "doping_at_that_power_factor_per_cm3": {"300 K": 3e+20, "600 K": 6e+20, "900 K": 1e+21}, "seebeck_coefficient_at_that_power_factor_microvolt_per_K": {"300 K": 161, "600 K": 176, "900 K": 180}, "gap_of_these_bands_eV": 5.3}, "structure": {"cell": {"a": 9.821, "b": 7.3, "c": 4.714, "beta": 109.96}, "sites": [["Bi", "4i", 0.3223, 0, 0.6485], ["Zn", "2a", 0, 0, 0], ["F", "4i", 0.1286, 0, 0.7573], ["F", "4i", 0.4107, 0, 0.1607], ["F", "8j", 0.1421, 0.1887, 0.2618]], "relaxed_in": "r²SCAN", "starting_structure": "a calculated one from the Alexandria database"}, "ground_state": {"method": "r²SCAN", "program": "dft", "energy_above_hull_meV_per_atom": 25, "magnetic_order": "none"}, "notes_on_the_results": {"notes": ["HSE06's levels were calculated at every k-point. A rough fit to them, from r²SCAN's bands, served only to choose the first of those k-points.", "The bands have a gap of 5.30 eV, against a gap of 4.33 eV in r²SCAN with spin–orbit coupling.", "Within 0.3 eV of their top, the valence bands have maxima at the zone-boundary point k = (0.5, 0.5, −0.5) (2 valleys) and at a point near k = (0, 0.56, 0.5) (2 valleys, 0.26 eV lower). Here k is in the reciprocal axes of the conventional cell. Valleys with a barrier of under 15 meV between them count as one. Where two bands cross, the interpolation can make the crossing look like a valley.", "The sums count the calculated bands' states within 1.2 eV of the band edges, with BoltzTraP2's limit on the Fermi function's argument (fd._FD_XMAX) set to 60. For the second set, our script finds the mean squared velocity at each energy in bins of 0.005 meV, on up to eight randomly shifted k-meshes.", "BoltzTraP2 interpolated the bands from 273 k-points that symmetry leaves distinct, and misses further points near the edges by about 1 meV. As a check, the sums were repeated with those further points in the interpolation, with other random shifts. That changes the given tables of Seebeck coefficients and conductivities by 1% or less, with a coefficient's size taken as at least 86 μV/K and at most 500."]}, "run_times": {"this_property": ["r²SCAN+SOC single point with band energies, 8 runs (11 atoms, 60 k-points): from 7 s (bands at 13 k-points) to 23 s (bands at 65 k-points) on 16 vCPUs, summing to 1.8 min.", "Gaussian-process model of a hybrid's correction to the bands, 4 runs: 1 to 2 s each on 4 vCPUs (AMD EPYC), summing to 7 s.", "HSE06+SOC single point with band energies, 3 runs (11 atoms, 30 k-points, light settings): from 40 s (bands at 14 k-points) to 1.9 min (bands at 18 k-points) on 16 vCPUs, summing to 3.3 min.", "HSE06+SOC single point with band energies, 3 runs (11 atoms, 30 k-points, bands at 149 k-points, light settings): 14 to 20 min each on 16 vCPUs (Intel Xeon), summing to 48 min.", "BoltzTraP2, band interpolation and Boltzmann transport, 2 runs (11 atoms, 4 bands): 11 s (273 irreducible k-points) and 12 s (313 irreducible k-points) on 4 vCPUs (AMD EPYC).", "BoltzTraP2, band interpolation and search for valleys (11 atoms, 4 bands, 273 irreducible k-points): 3 s on 4 vCPUs (AMD EPYC).", "Together these used 14 vCPU-hours."]}}